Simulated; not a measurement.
{"formula": "GdGa2", "space_group": "P6/mmm", "property": "plasma frequency and Fermi velocity", "method": {"name": "r²SCAN", "program": "The DFT code and BoltzTraP2 26.3.1", "known_error": "In our tests on 28 metals, its plasma frequencies missed the measured ones by 13% in the median and were mostly too high, most of all in the magnets Fe and FeSn, at 1.7 and 2.6 times the measured."}, "notes": ["BoltzTraP2 interpolated the bands from 284 irreducible k-points. The sums over the Fermi surface are at 300 K, without spin–orbit coupling, averaged over magnetic domains. The plasma frequency is Drude's, unscreened. All electrons are taken to have one mean free path λ, which isn't calculated. Correlations that make electrons heavier are left out.", "These are the figures of the magnetic order that is given, and can change much with that order.", "The remaining notes are on the crystal's structure and ground state.", "r²SCAN can choose the wrong magnetic order in a metal."], "caution": "The crystal's structure or ground state is in some doubt; see the notes after the results.", "structure": {"cell": {"a": 4.197, "c": 4.183}, "sites": [["Gd", "1a", 0, 0, 0], ["Ga", "2d", "1/3", "2/3", 0.5]], "relaxed_in": "r²SCAN", "starting_structure": "a measured one from the Crystallography Open Database"}, "values": {"plasma_frequency_eV": 4.12, "rms_fermi_velocity_1e5_m_per_s": 6.19, "resistivity_times_mean_free_path_1e-16_ohm_m2": 18.7, "lowest_plasma_frequency_eV": 3.74, "highest_plasma_frequency_eV": 4.29, "resistivity_times_mean_free_path_along_best_axis_1e-16_ohm_m2": 17.9, "resistivity_times_mean_free_path_along_worst_axis_1e-16_ohm_m2": 20.5}, "ground_state": {"method": "r²SCAN", "program": "dft", "energy_above_hull_meV_per_atom": 0, "magnetic_order": "antiferromagnetic"}, "notes_on_the_results": {"notes": ["The plasma frequency is 4.29 eV in the ab plane and 3.74 along c, with a root mean square of 4.12.", "The resistivity times λ is 17.9 × 10⁻¹⁶ Ω m² in the ab plane and 20.5 along c, with a harmonic mean of 18.7.", "The remaining notes are on the crystal's structure and ground state.", "Learned potentials relaxed some other structures of this formula and put them higher, and DFT didn't calculate them, so one may still be lower."]}, "run_times": {"this_property": ["r²SCAN single point with band energies, 3 runs (6 atoms, 2,048 k-points, spin-polarised): from 19 s (bands at 320 k-points) to 22 s (bands at 284 k-points) on 16 vCPUs, summing to 62 s.", "BoltzTraP2, band interpolation and Boltzmann transport, 2 runs (6 atoms): 7 s (6 bands, 120 irreducible k-points) and 7 s (8 bands, 284 irreducible k-points) on 4 vCPUs (AMD EPYC).", "Together these used 17 vCPU-minutes."]}}